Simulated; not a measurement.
{"formula": "Zr2MoGa2", "space_group": "P4/mbm", "property": "orbital make-up of the electronic states", "method": {"name": "r²SCAN, with Löwdin's projections of the states", "program": "our DFT code", "known_error": "In our tests on 61 crystals, our DFT code and VASP agreed within 0.05 eV on a centre and 1 point on a share nine times in ten, but another choice of orbitals often changes a share by 10 to 60% of itself, and typically moves a centre by 0.1 eV, or by 0.3 for an early metal's d and 0.7 for a metal's p."}, "notes": ["Our DFT code projects the states on free atoms' orbitals, made orthogonal by Löwdin's method, and our own script averages over energy, so counts and shares are approximate.", "A shell's centre is the mean energy of the middle 80% of its filled states, over all its element's atoms, and its marks are the means around their 10% and 90% points. Its count includes its share of the bonds, so a formally empty shell has one too.", "Energies are from the Fermi level, and states are counted down to −17 eV. A shell may have gaps between its marks, so its centre is a mean and needn't be a level. Weight in a distant band can pull a mark far out, and the centre too.", "Densities of states are of both spins, and are converged to about 5%, except beside narrow peaks and in dips. Those at the Fermi level are averaged over about 0.1 eV, so beside a steep edge they take in its tail.", "The rest of the states lies in shells that aren't named, such as most elements' outer s, or in no orbital, as between the atoms. Most metals' empty p shells aren't projected on, so their neighbours' counts and shares take in part of that weight."], "values": {"filled_shells": {"Zr 4d": {"electrons_per_atom": 3.0, "centre_eV": -1.57, "lower_mark_eV": -5.1, "upper_mark_eV": -0.4}, "Mo 4d": {"electrons_per_atom": 5.2, "centre_eV": -1.21, "lower_mark_eV": -3.2, "upper_mark_eV": -0.3}, "Ga 4s": {"electrons_per_atom": 1.1, "centre_eV": -6.56, "lower_mark_eV": -8.3, "upper_mark_eV": -3.5}, "Ga 4p": {"electrons_per_atom": 2.4, "centre_eV": -2.14, "lower_mark_eV": -5.4, "upper_mark_eV": -0.6}}, "states_at_the_fermi_level_per_eV_per_atom": 0.57, "mean_states_per_eV_per_atom_in_ranges_from_the_fermi_level": {"−1.5 to 0 eV": 1.27, "−0.3 to 0 eV": 0.72, "0 to 0.3 eV": 0.47, "0 to 1.5 eV": 0.34}, "shares_at_the_fermi_level_percent": {"Zr 4d": 42, "Mo 4d": 40, "Ga 4p": 11, "the rest": 6}, "states_at_the_fermi_level_per_eV_per_atom_of_its_element": {"Zr 4d": 0.6, "Mo 4d": 1.14, "Ga 4s": 0.004, "Ga 4p": 0.15}}, "structure": {"cell": {"a": 6.975, "c": 3.717}, "sites": [["Zr", "4g", 0.1785, 0.6785, 0], ["Mo", "2b", 0, 0, 0.5], ["Ga", "4h", 0.374, 0.874, 0.5]], "relaxed_in": "r²SCAN", "starting_structure": "a calculated one from the Alexandria database"}, "ground_state": {"method": "r²SCAN", "program": "our DFT code", "energy_above_hull_meV_per_atom": 73, "magnetic_order": "none"}, "notes_on_the_results": {"notes": ["Within 1.5 eV of the Fermi level the density of states, per eV and atom and averaged over about 0.1 eV, is highest (1.61) at −1.00 eV. It stays above half of that from −1.63 to −0.23 eV, which reaches beyond those 1.5 eV. Within 1.5 eV of the Fermi level it is lowest (0.092) at +1.10 eV."]}, "run_times": {"this_property": ["Our DFT code, r²SCAN single point with density of states (10 atoms, 250 k-points, 1,800-point k-mesh for the density of states): 19 s on 16 vCPUs (AMD EPYC)."]}}